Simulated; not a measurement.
{"formula": "SrW6S8", "space_group": "R-3", "property": "relaxed structure and formation energy", "method": {"name": "r²SCAN", "program": "our DFT code", "known_error": "On compounds other than oxides and halides in our tests, it missed measured formation enthalpies by 0.06 eV per atom and volumes by 1.6% on average. Its competing phases and elements may have used any of our builds. Put on one zero, their energies agreed within 0.13 meV per atom in nine of ten, but about one magnetic run in fifty ended in another state."}, "notes": ["A learned potential took the relaxation's first steps, and DFT finished it. No distortion of lower symmetry was looked for, except any that an order of spins or orbitals brings, so the crystal may be unstable against one.", "The values with spin–orbit coupling rest on a further run, with no atom moved. All the others leave it out. In our tests on six compounds, our DFT code and VASP differed by 0.01 eV per atom on average in the coupling's effect on the formation energy.", "The hull is built from a list of measured and predicted phases of these elements, in the same method. Most of those were relaxed by a learned potential and then loosely by DFT, which in a few left the potential's cell as it was.", "In our tests the cohesive energies of 22 transition metals missed by 0.4 eV per atom on average, and a compound carries its elements' errors in proportion.", "The states at the Fermi level are averaged over about 0.1 eV.", "A label such as S1 counts that element's sites, in the structure's order.", "The formation energy is relative to fcc Sr (ferromagnetic in r²SCAN, unlike the real metal; the moments lower that metal by about 8 meV per Sr atom), bcc W and orthorhombic S₈.", "Our list of phases has no other structure of this formula, so none was compared."], "values": {"formation_energy_eV_per_atom": -0.832, "energy_above_hull_meV_per_atom": 131, "cohesive_energy_eV_per_atom": 5.71, "band_gap_eV": 0.0, "states_at_fermi_level_per_eV_per_atom": 0.6, "unenhanced_sommerfeld_coefficient_mJ_per_K2_per_mol_of_atoms": 1.42, "density_g_per_cm3": 8.32, "volume_Å3_per_atom": 19.26, "magnetic_order": "none", "formation_energy_with_spin_orbit_eV_per_atom": -0.811, "band_gap_with_spin_orbit_eV": 0.0, "states_at_fermi_level_with_spin_orbit_per_eV_per_atom": 0.45, "dimensions_of_bonding": 3, "is_polar": false, "nearest_neighbours_Å": {"W–S": 2.4, "Sr–S": 2.84}, "neighbours": {"Sr": "8 S (2 at 2.84 and 6 at 3.15 Å) [SrS₈ cube]", "W": "5 S at 2.40 to 2.62 Å and 5 W (2 at 2.65, 2 at 2.70 and 1 at 3.36 Å)", "S1": "3 W at 2.40 Å and 1 Sr at 2.84 Å", "S2": "4 W at 2.46 to 2.62 Å and 1 Sr at 3.15 Å"}, "lowest_mixture_of_other_formulas": [{"formula": "WS2", "space_group": "P6_3/mmc", "share_of_atoms": 0.7, "formation_energy_eV_per_atom": -0.907, "structure_is_from": "the Materials Project"}, {"formula": "W", "share_of_atoms": 0.167}, {"formula": "SrS", "space_group": "Fm-3m", "share_of_atoms": 0.133, "formation_energy_eV_per_atom": -2.464, "structure_is_from": "the Materials Project"}], "energy_above_that_mixture_meV_per_atom": 131}, "structure": {"cell": {"a": 9.292, "c": 11.592}, "sites": [["Sr", "3a", 0, 0, 0], ["W", "18f", 0.0139, 0.1715, 0.4044], ["S", "6c", 0, 0, 0.2447], ["S", "18f", 0.0085, 0.376, 0.2508]], "relaxed_in": "r²SCAN", "before_relaxation": {"source": "a guess, made by putting other elements into another crystal's structure, and relaxing or resizing it with learned potentials", "space_group": "R-3", "cell": {"a": 9.314, "c": 11.578}, "sites": [["Sr", "3a", 0, 0, 0], ["W", "18f", 0.0109, 0.1694, 0.4043], ["S", "6c", 0, 0, 0.2448], ["S", "18f", 0.01, 0.3741, 0.2513]]}}, "notes_on_the_results": {"notes": ["Through its 8 S, Sr shares edges with 6 W, and corners with 18 W. Through its 5 S, W shares edges with 1 Sr and 5 W, and corners with 3 Sr and 4 W (W–S–W 125 to 136°).", "The relaxed crystal is itself among the listed phases, one built by analogy with a form of SrMo₆S₈.", "No lower state came from starting with parallel or opposed spins. The first, coarse run had moments, which died in the relaxation.", "Its Fermi level lies about 0.3 eV below a gap of about 1.6 eV, with 2 holes between them for every 15 atoms."]}, "run_times": {"relaxation_and_ground_state": ["The learned potential PET-MAD, first guess at the structure, which DFT may not use (15 atoms): 15 s on 4 vCPUs (AMD EPYC).", "Our DFT code, r²SCAN single point, 3 runs (15 atoms): from 6 s (108 k-points, light settings) to 7 s (32 k-points, spin-polarised) on 4 vCPUs (AMD EPYC), summing to 19 s.", "Our DFT code, r²SCAN single point, 9 runs: from 3 s (15 atoms, 108 k-points, spin-polarised, light settings) to 37 s (30 atoms, 4×4×4 k-mesh, spin-polarised, light settings) on 16 vCPUs, summing to 97 s.", "Our DFT code, r²SCAN relaxation, 2 runs (15 atoms, 128 k-points, spin-polarised, 5 steps): 12 to 17 s each on 16 vCPUs.", "Our DFT code, r²SCAN single point with band energies (15 atoms, 175 k-points, bands at 136 k-points): 8 s on 16 vCPUs (AMD EPYC).", "Our DFT code, r²SCAN single point with density of states (15 atoms, 81 k-points, 648-point k-mesh for the density of states): 8 s on 16 vCPUs (AMD EPYC).", "Our DFT code, r²SCAN+SOC single point with density of states (15 atoms, 81 k-points, 648-point k-mesh for the density of states): 21 s on 16 vCPUs (AMD EPYC).", "Together these used 46 vCPU-minutes."]}}